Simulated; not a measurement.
{"series": "the passivants of one O vacancy (at O186, a vacancy of O) in a stack of GeO₂ on Ge(001), by the passivant", "what_changes": "the passivant", "about": "These values are gathered from the members' own records, and the series may have further members that aren't given here. A pair of members is compared in the methods that have both. The methods disagree on it if two put it in opposite orders, each by more than any stated margin, and it's otherwise too close to tell if one is within that margin. Signs are counted likewise. A percentage is null where the mean size is within the margin. Agreement between methods doesn't show that they're right.", "quantities": [{"quantity": "the binding energy against the free atoms or radicals, in eV, with the Fermi level at mid-gap in Ge", "methods_and_checks": ["Plane-wave PAW DFT, with waves that fade out about a cutoff of 510 eV and end at 561, the one k-point (¼, ¼, ¼) and 0.01 eV of Gaussian smearing. The meta-GGA r²SCAN and the screened hybrid HSE06 each relaxed all the atoms, at a fixed lattice. The learned potential PET-MAD proposed the forms. Each defect is in its lowest held charge, and a group such as OH is whole unless a note says otherwise. A layer's band edges are calculated apart, in the same functional on a k-mesh, and lined up by the potential at its inner atoms. They are the bulk material's, and lack a thin layer's confinement, though a monolayer's are those of the lone sheet. A crystal's have r²SCAN's shift from spin–orbit coupling, which nothing else has, and a glass's lie in the tails of its bands. Against 10 measured activation energies of H₂'s reaction with dangling bonds and of the H's loss, with zero-point terms, HSE06 was 0.35 eV off on average (16% of their size). That missed our marks, but beat predicting no change between like cases. The others' mean misses were: HISS 0.36 eV (17%), r²SCAN 0.39 eV (18%). At the Si and Ge of a channel, its barriers counted from H₂ in the gas were on average 0.33 eV too low (21%), and its energies to free an H atom 0.48 eV too high (18%). Some of the measured barriers count from H₂ dissolved in the oxide, which could move that first error by 0.1 eV (6%) either way. Those are all in Si, SiGe, SiC or SiO₂, and no other material's, passivant's or step's energy was checked. r²SCAN's anharmonic X–H stretches were on average 2.6% from 12 measured ones, some of them on free surfaces. That failed our check, as it did no better between like cases than predicting no change. Against 10 measured levels of dangling bonds at Si and SiC under SiO₂, HSE06 was 0.58 eV off on average (28% of the gap). That failed our check, as it did no better between like cases than predicting no change. On Si its +1/0 levels were on average 0.31 eV too low (28%), and its 0/−1 levels 0.13 eV too high (12%). On SiC those of a C adatom over a second-layer C, which may not be the measured centre, were 2.01 eV too high (62%). Against 46 measured levels of main-group defects in bulk crystals, placed in the middle of such stacks' channels, HSE06 gave a value for 43, and was 0.13 eV off on average (7% of the gap). That missed our marks, but beat predicting no change between like cases. Against 24 measured levels of transition metals placed likewise, HSE06 was 0.18 eV off on average (13% of the gap). That passed our check. Against 9 measured levels in insulators, which are less surely assigned, HSE06 gave a value for 7, and was 0.54 eV off on average (8% of the insulator's calculated gap), mostly too low. That missed our marks, but beat predicting no change between like cases. Against 36 measured valence offsets at insulators, HSE06 was 0.73 eV off on average (36% of their size), mostly too low. That missed our marks, but beat predicting no change between like cases. HSE06's isotropic hyperfine couplings were a median of 22% from 9 measured ones. That missed our marks, but beat predicting no change between like cases. For GeO₂ on Ge(001), the HSE06 barrier for holes from Ge into amorphous GeO₂, as a mean over its interfaces, is 0.64 eV (16%) under the median of 3 laboratories' measurements, which span 0.9 eV. "], "members": [{"member": "2 H", "note": "In HSE06's charge +2 the passivant has left the vacancy's neighbours, and bonds only to O175 and O183. That charge's energies and levels are those of the open vacancy with the passivant beside it. In HSE06's charge +1 the passivant has left the vacancy's neighbours, and bonds only to O193 and O132. That charge's energies and levels are those of the open vacancy with the passivant beside it.", "HSE06": 6.02, "HISS": 6.18, "r²SCAN": 6.05}, {"member": "H", "note": "At mid-gap HSE06 has the charge 0 when bare, and +1 with the passivant. In HSE06's charge 0 the passivant has left the vacancy's neighbours, and bonds only to O136. That charge's energies and levels are those of the open vacancy with the passivant beside it. In HSE06's charge −1 the passivant has left the vacancy's neighbours, and bonds only to O136. That charge's energies and levels are those of the open vacancy with the passivant beside it.", "HSE06": 2.79, "HISS": 2.99, "r²SCAN": 2.77}], "agreement": {"margin": 0.05, "all methods": {"on_each_member's_sign": {"agree": 2, "disagree": 0}, "on_each_pair's_order": {"agree": 1, "disagree": 0}}, "HISS against HSE06": {"on_each_member's_sign": {"agree": 2, "disagree": 0}, "on_each_pair's_order": {"agree": 1, "disagree": 0}, "mean_difference": 0.18, "mean_absolute_difference_as_percent_of_the_mean_size": 4.1, "mean_absolute_difference_in_changes_between_members_as_percent_of_their_mean_size": 1.2}, "r²SCAN against HSE06": {"on_each_member's_sign": {"agree": 2, "disagree": 0}, "on_each_pair's_order": {"agree": 1, "disagree": 0}, "mean_difference": 0.005, "mean_absolute_difference_as_percent_of_the_mean_size": 0.6, "mean_absolute_difference_in_changes_between_members_as_percent_of_their_mean_size": 1.5}}}, {"quantity": "the energy that passivation takes up, in eV, with atoms exchanged with their elements and the Fermi level at mid-gap in Ge", "methods_and_checks": ["Plane-wave PAW DFT, with waves that fade out about a cutoff of 510 eV and end at 561, the one k-point (¼, ¼, ¼) and 0.01 eV of Gaussian smearing. The meta-GGA r²SCAN and the screened hybrid HSE06 each relaxed all the atoms, at a fixed lattice. The learned potential PET-MAD proposed the forms. Each defect is in its lowest held charge, and a group such as OH is whole unless a note says otherwise. A layer's band edges are calculated apart, in the same functional on a k-mesh, and lined up by the potential at its inner atoms. They are the bulk material's, and lack a thin layer's confinement, though a monolayer's are those of the lone sheet. A crystal's have r²SCAN's shift from spin–orbit coupling, which nothing else has, and a glass's lie in the tails of its bands. Against 10 measured activation energies of H₂'s reaction with dangling bonds and of the H's loss, with zero-point terms, HSE06 was 0.35 eV off on average (16% of their size). That missed our marks, but beat predicting no change between like cases. The others' mean misses were: HISS 0.36 eV (17%), r²SCAN 0.39 eV (18%). At the Si and Ge of a channel, its barriers counted from H₂ in the gas were on average 0.33 eV too low (21%), and its energies to free an H atom 0.48 eV too high (18%). Some of the measured barriers count from H₂ dissolved in the oxide, which could move that first error by 0.1 eV (6%) either way. Those are all in Si, SiGe, SiC or SiO₂, and no other material's, passivant's or step's energy was checked. r²SCAN's anharmonic X–H stretches were on average 2.6% from 12 measured ones, some of them on free surfaces. That failed our check, as it did no better between like cases than predicting no change. Against 10 measured levels of dangling bonds at Si and SiC under SiO₂, HSE06 was 0.58 eV off on average (28% of the gap). That failed our check, as it did no better between like cases than predicting no change. On Si its +1/0 levels were on average 0.31 eV too low (28%), and its 0/−1 levels 0.13 eV too high (12%). On SiC those of a C adatom over a second-layer C, which may not be the measured centre, were 2.01 eV too high (62%). Against 46 measured levels of main-group defects in bulk crystals, placed in the middle of such stacks' channels, HSE06 gave a value for 43, and was 0.13 eV off on average (7% of the gap). That missed our marks, but beat predicting no change between like cases. Against 24 measured levels of transition metals placed likewise, HSE06 was 0.18 eV off on average (13% of the gap). That passed our check. Against 9 measured levels in insulators, which are less surely assigned, HSE06 gave a value for 7, and was 0.54 eV off on average (8% of the insulator's calculated gap), mostly too low. That missed our marks, but beat predicting no change between like cases. Against 36 measured valence offsets at insulators, HSE06 was 0.73 eV off on average (36% of their size), mostly too low. That missed our marks, but beat predicting no change between like cases. HSE06's isotropic hyperfine couplings were a median of 22% from 9 measured ones. That missed our marks, but beat predicting no change between like cases. For GeO₂ on Ge(001), the HSE06 barrier for holes from Ge into amorphous GeO₂, as a mean over its interfaces, is 0.64 eV (16%) under the median of 3 laboratories' measurements, which span 0.9 eV. "], "members": [{"member": "2 H", "note": "In HSE06's charge +2 the passivant has left the vacancy's neighbours, and bonds only to O175 and O183. That charge's energies and levels are those of the open vacancy with the passivant beside it. In HSE06's charge +1 the passivant has left the vacancy's neighbours, and bonds only to O193 and O132. That charge's energies and levels are those of the open vacancy with the passivant beside it.", "HSE06": -1.49, "HISS": -1.65, "r²SCAN": -1.38}, {"member": "H", "note": "At mid-gap HSE06 has the charge 0 when bare, and +1 with the passivant. In HSE06's charge 0 the passivant has left the vacancy's neighbours, and bonds only to O136. That charge's energies and levels are those of the open vacancy with the passivant beside it. In HSE06's charge −1 the passivant has left the vacancy's neighbours, and bonds only to O136. That charge's energies and levels are those of the open vacancy with the passivant beside it.", "HSE06": -0.53, "HISS": -0.73, "r²SCAN": -0.44}], "agreement": {"margin": 0.05, "all methods": {"on_each_member's_sign": {"agree": 2, "disagree": 0}, "on_each_pair's_order": {"agree": 1, "disagree": 0}}, "HISS against HSE06": {"on_each_member's_sign": {"agree": 2, "disagree": 0}, "on_each_pair's_order": {"agree": 1, "disagree": 0}, "mean_difference": -0.18, "mean_absolute_difference_as_percent_of_the_mean_size": 17.8, "mean_absolute_difference_in_changes_between_members_as_percent_of_their_mean_size": 4.2}, "r²SCAN against HSE06": {"on_each_member's_sign": {"agree": 2, "disagree": 0}, "on_each_pair's_order": {"agree": 1, "disagree": 0}, "mean_difference": 0.1, "mean_absolute_difference_as_percent_of_the_mean_size": 9.9, "mean_absolute_difference_in_changes_between_members_as_percent_of_their_mean_size": 2.1}}}, {"quantity": "the level +1/0 with the passivant, in eV over the valence edge of Ge", "methods_and_checks": ["Plane-wave PAW DFT, with waves that fade out about a cutoff of 510 eV and end at 561, the one k-point (¼, ¼, ¼) and 0.01 eV of Gaussian smearing. The meta-GGA r²SCAN and the screened hybrid HSE06 each relaxed all the atoms, at a fixed lattice. The learned potential PET-MAD proposed the forms. Each defect is in its lowest held charge, and a group such as OH is whole unless a note says otherwise. A layer's band edges are calculated apart, in the same functional on a k-mesh, and lined up by the potential at its inner atoms. They are the bulk material's, and lack a thin layer's confinement, though a monolayer's are those of the lone sheet. A crystal's have r²SCAN's shift from spin–orbit coupling, which nothing else has, and a glass's lie in the tails of its bands. Against 10 measured activation energies of H₂'s reaction with dangling bonds and of the H's loss, with zero-point terms, HSE06 was 0.35 eV off on average (16% of their size). That missed our marks, but beat predicting no change between like cases. The others' mean misses were: HISS 0.36 eV (17%), r²SCAN 0.39 eV (18%). At the Si and Ge of a channel, its barriers counted from H₂ in the gas were on average 0.33 eV too low (21%), and its energies to free an H atom 0.48 eV too high (18%). Some of the measured barriers count from H₂ dissolved in the oxide, which could move that first error by 0.1 eV (6%) either way. Those are all in Si, SiGe, SiC or SiO₂, and no other material's, passivant's or step's energy was checked. r²SCAN's anharmonic X–H stretches were on average 2.6% from 12 measured ones, some of them on free surfaces. That failed our check, as it did no better between like cases than predicting no change. Against 10 measured levels of dangling bonds at Si and SiC under SiO₂, HSE06 was 0.58 eV off on average (28% of the gap). That failed our check, as it did no better between like cases than predicting no change. On Si its +1/0 levels were on average 0.31 eV too low (28%), and its 0/−1 levels 0.13 eV too high (12%). On SiC those of a C adatom over a second-layer C, which may not be the measured centre, were 2.01 eV too high (62%). Against 46 measured levels of main-group defects in bulk crystals, placed in the middle of such stacks' channels, HSE06 gave a value for 43, and was 0.13 eV off on average (7% of the gap). That missed our marks, but beat predicting no change between like cases. Against 24 measured levels of transition metals placed likewise, HSE06 was 0.18 eV off on average (13% of the gap). That passed our check. Against 9 measured levels in insulators, which are less surely assigned, HSE06 gave a value for 7, and was 0.54 eV off on average (8% of the insulator's calculated gap), mostly too low. That missed our marks, but beat predicting no change between like cases. Against 36 measured valence offsets at insulators, HSE06 was 0.73 eV off on average (36% of their size), mostly too low. That missed our marks, but beat predicting no change between like cases. HSE06's isotropic hyperfine couplings were a median of 22% from 9 measured ones. That missed our marks, but beat predicting no change between like cases. For GeO₂ on Ge(001), the HSE06 barrier for holes from Ge into amorphous GeO₂, as a mean over its interfaces, is 0.64 eV (16%) under the median of 3 laboratories' measurements, which span 0.9 eV. "], "members": [{"member": "2 H", "note": "In HSE06 these two charges are never the lowest together. In HSE06's charge +2 the passivant has left the vacancy's neighbours, and bonds only to O175 and O183. That charge's energies and levels are those of the open vacancy with the passivant beside it. In HSE06's charge +1 the passivant has left the vacancy's neighbours, and bonds only to O193 and O132. That charge's energies and levels are those of the open vacancy with the passivant beside it.", "HSE06": -0.75, "HISS": -0.79, "TASK": -1.29, "r²SCAN": -0.91}, {"member": "H", "note": "In HSE06 these two charges are never the lowest together. In HSE06's charge 0 the passivant has left the vacancy's neighbours, and bonds only to O136. That charge's energies and levels are those of the open vacancy with the passivant beside it. In HSE06's charge −1 the passivant has left the vacancy's neighbours, and bonds only to O136. That charge's energies and levels are those of the open vacancy with the passivant beside it.", "HSE06": 0.66, "HISS": 0.99, "TASK": 0.76, "r²SCAN": 0.39}], "agreement": {"margin": 0.05, "HISS against HSE06": {"on_each_member's_sign": {"agree": 2, "disagree": 0}, "on_each_pair's_order": {"agree": 1, "disagree": 0}, "mean_difference": 0.145, "mean_absolute_difference_as_percent_of_the_mean_size": 26.2, "mean_absolute_difference_in_changes_between_members_as_percent_of_their_mean_size": 26.2}, "TASK against HSE06": {"on_each_member's_sign": {"agree": 2, "disagree": 0}, "on_each_pair's_order": {"agree": 1, "disagree": 0}, "mean_difference": -0.22, "mean_absolute_difference_as_percent_of_the_mean_size": 45.4, "mean_absolute_difference_in_changes_between_members_as_percent_of_their_mean_size": 45.4}, "r²SCAN against HSE06": {"on_each_member's_sign": {"agree": 2, "disagree": 0}, "on_each_pair's_order": {"agree": 1, "disagree": 0}, "mean_difference": -0.215, "mean_absolute_difference_as_percent_of_the_mean_size": 30.5, "mean_absolute_difference_in_changes_between_members_as_percent_of_their_mean_size": 7.8}}}]}